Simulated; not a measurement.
{"formula": "Se2S", "space_group": "C2", "property": "refractive index and optical absorption", "method": {"name": "r²SCAN+rVV10 by independent particles, moved to HSE06's gap, without excitons, local fields, phonons or spin–orbit coupling", "program": "dft", "known_error": "In our tests on 54 crystals with direct gaps over 1.2 eV, it missed the refractive index measured below the gap by 3% on average, while Abbe numbers were about a quarter too high, and absorption near the edge was often only half the measured."}, "notes": ["Local fields would lower the index and the absorption most for light polarised perpendicular to its chains.", "The onsets share the error of HSE06's gap. In our tests on 150 semiconductors to which it gave 1 to 4 eV, HSE06 missed the measured gap by 0.3 eV on average, and was up to about 1 eV too narrow in ionic ones.", "Coordinates of k are in the reciprocal axes of the conventional cell.", "The remaining notes are on the crystal's structure and ground state.", "The gap in r²SCAN+rVV10 is typically 20 to 30% too narrow, by our tests."], "structure": {"cell": {"a": 7.286, "b": 4.447, "c": 4.825, "beta": 90.69}, "sites": [["Se", "4c", 0.1148, 0, 0.3256], ["S", "2a", 0, 0.3068, 0]], "relaxed_in": "r²SCAN+rVV10", "starting_structure": "a calculated one from the Alexandria database"}, "values": {"refractive_index_at_long_wavelengths": 2.84, "electronic_permittivity": 8.07, "refractive_index_at_589_nm": 3.29, "refractive_index_at_589_nm_by_polarisation": {"along b": 2.91, "nearly perpendicular to the bc plane": 3.17, "at 8° from c": 3.74}, "birefringence_at_long_wavelengths": 0.675, "birefringence_at_589_nm": 0.827, "abbe_number": null, "onset_of_direct_absorption_at_1_per_μm_eV": 2.26, "onset_above_band_gap_eV": 0.22, "onset_of_direct_absorption_at_10_per_μm_eV": 2.46, "direct_absorption_at_589_nm_per_μm": 0, "efficiency_of_an_ideal_solar_cell_0.5_μm_thick_by_direct_absorption_percent": 15.3}, "ground_state": {"method": "r²SCAN+rVV10", "program": "dft", "energy_above_hull_meV_per_atom": 35, "magnetic_order": "none"}, "notes_on_the_results": {"notes": ["Every transition is moved up by 0.61 eV, which makes the least direct gap 2.25 eV, as in HSE06. The band gap in HSE06 is 2.04 eV, and without phonons nothing is absorbed between the two.", "The transition across r²SCAN+rVV10's least direct gap, at a point near k = (1, 0.29, −0.5), is allowed: its Kane energy 2|p|²/m is 1.41 eV, as a mean over polarisations.", "Some polarisation reaches 1 per μm at 2.25 eV, and at 2.36 eV all of them do, a spread of 0.11 eV. The first polarisation lies at 16° from a and the last at 17° from c, 90° apart.", "Up to 9 eV, the mean ε₂, smoothed, has peaks of 4.0 at 2.6 eV and 17 at 4.2 eV.", "The mean index rises by 0.4432 from 656 to 486 nm, for an Abbe number of 5.2, which doesn't count, since the crystal absorbs at or near those wavelengths.", "Sunlight (AM1.5G) offers 13.6 mA/cm² above the band gap of 2.04 eV, of which a film 500 nm thick on a mirror, with no reflection at its front, absorbs 9.6 by direct transitions. With only the radiative loss of a perfect absorber with that gap, a film's efficiency would be 15.3%.", "The remaining notes are on the crystal's structure and ground state.", "The crystal's relaxation began in space group P1 with 3 atoms in the primitive cell, and ended within 0.03 Å of the higher symmetry of space group C2."]}, "run_times": {"this_property": ["HSE06 single point with band energies (3 atoms, 216 k-points, bands at 5 k-points): 20 s on 16 vCPUs (AMD EPYC).", "r²SCAN+rVV10 single point with independent-particle optics, 2 runs (3 atoms, 252 k-points): 22 s (1 k-point for the optics, 7 empty bands) and 4.0 min (15 empty bands) on 4 vCPUs (AMD EPYC).", "Together these used 23 vCPU-minutes."]}}